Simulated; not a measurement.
{"formula": "Hf2CoRhAs2", "space_group": "Pm", "property": "relaxed structure and formation energy", "method": {"name": "r²SCAN", "program": "dft", "known_error": "On compounds other than oxides and halides in our tests, it missed measured formation enthalpies by 0.06 eV per atom and volumes by 1.6% on average. Its competing phases and elements may have used any of our builds. Put on one zero, their energies agreed within 0.13 meV per atom in nine of ten, but about one magnetic run in fifty ended in another state."}, "notes": ["A learned potential took the relaxation's first steps, and DFT finished it. No distortion of lower symmetry was looked for, except any that an order of spins or orbitals brings, so the crystal may be unstable against one.", "The values with spin–orbit coupling rest on a further run, with no atom moved. All the others leave it out.", "The hull is built from a list of measured and predicted phases of these elements, in the same method. Most of those were relaxed by a learned potential and then loosely by DFT, which in a few left the potential's cell as it was.", "In our tests the cohesive energies of 22 transition metals missed by 0.4 eV per atom on average, and a compound carries its elements' errors in proportion.", "A label such as Hf1 counts that element's sites, in the structure's order.", "Our list of phases has no other structure of this formula, so none was compared.", "r²SCAN puts the magnetic metals Cr, Fe and Co too low in energy beside many of their compounds, so one that has been made can seem unstable, most of all where that element is among its competing phases. In our tests, the formation energies of CoSb, Co₂P, Zr₂Co, HfCo₂, FeGe, FeSi and Cr₃Si lay about 0.1 to 0.2 eV per atom above measured ones, but those of Pt's alloys with Cr or Fe (CrPt₃, FePt, FePt₃ and Fe₃Pt) lay about as far below."], "structure": {"cell": {"a": 7.255, "b": 4.17, "c": 13.868, "beta": 99.71}, "sites": [["Hf", "1a", 0, 0, 0], ["Hf", "1a", 0.2408, 0, 0.7483], ["Hf", "1a", 0.4885, 0, 0.4874], ["Hf", "1a", 0.7522, 0, 0.2482], ["Hf", "1b", 0.2362, 0.5, 0.246], ["Hf", "1b", 0.4806, 0.5, 0.9935], ["Hf", "1b", 0.7388, 0.5, 0.7443], ["Hf", "1b", 0.9896, 0.5, 0.4877], ["Co", "1a", 0.0569, 0, 0.1851], ["Co", "1a", 0.3006, 0, 0.9333], ["Co", "1a", 0.8046, 0, 0.4294], ["Co", "1b", 0.3015, 0.5, 0.428], ["Rh", "1a", 0.5504, 0, 0.6793], ["Rh", "1b", 0.0521, 0.5, 0.6806], ["Rh", "1b", 0.5553, 0.5, 0.1835], ["Rh", "1b", 0.8038, 0.5, 0.9344], ["As", "1a", 0.1182, 0, 0.3686], ["As", "1a", 0.3583, 0, 0.1186], ["As", "1a", 0.6056, 0, 0.8722], ["As", "1a", 0.8625, 0, 0.6102], ["As", "1b", 0.1228, 0.5, 0.8729], ["As", "1b", 0.3608, 0.5, 0.6095], ["As", "1b", 0.6179, 0.5, 0.3729], ["As", "1b", 0.8776, 0.5, 0.1249]], "relaxed_in": "r²SCAN", "before_relaxation": {"source": "a calculated one from the Open Quantum Materials Database", "space_group": "Pm", "cell": {"a": 7.294, "b": 4.191, "c": 13.945, "beta": 99.71}, "sites": [["Hf", "1a", 0, 0, 0], ["Hf", "1a", 0.2414, 0, 0.7484], ["Hf", "1a", 0.4876, 0, 0.4874], ["Hf", "1a", 0.7509, 0, 0.2482], ["Hf", "1b", 0.2347, 0.5, 0.246], ["Hf", "1b", 0.4809, 0.5, 0.9936], ["Hf", "1b", 0.7394, 0.5, 0.7444], ["Hf", "1b", 0.9887, 0.5, 0.4877], ["Co", "1a", 0.0555, 0, 0.185], ["Co", "1a", 0.3011, 0, 0.9333], ["Co", "1a", 0.8036, 0, 0.4296], ["Co", "1b", 0.3005, 0.5, 0.4282], ["Rh", "1a", 0.5508, 0, 0.6793], ["Rh", "1b", 0.0526, 0.5, 0.6806], ["Rh", "1b", 0.554, 0.5, 0.1836], ["Rh", "1b", 0.8041, 0.5, 0.9344], ["As", "1a", 0.1169, 0, 0.3687], ["As", "1a", 0.3575, 0, 0.1186], ["As", "1a", 0.606, 0, 0.8722], ["As", "1a", 0.8626, 0, 0.6103], ["As", "1b", 0.1231, 0.5, 0.8729], ["As", "1b", 0.3607, 0.5, 0.6095], ["As", "1b", 0.6166, 0.5, 0.373], ["As", "1b", 0.8761, 0.5, 0.1248]]}}, "values": {"formation_energy_eV_per_atom": -0.929, "energy_above_hull_meV_per_atom": 16, "cohesive_energy_eV_per_atom": 5.7, "band_gap_eV": 1.08, "gap_is_direct": false, "least_direct_gap_eV": 1.2, "density_g_per_cm3": 10.74, "volume_Å3_per_atom": 17.23, "magnetic_order": "none", "formation_energy_with_spin_orbit_eV_per_atom": -0.928, "band_gap_with_spin_orbit_eV": 1.07, "least_direct_gap_with_spin_orbit_eV": 1.2, "dimensions_of_bonding": 3, "is_polar": true, "nearest_neighbours_Å": {"Co–As": 2.47, "Hf–Co": 2.48, "Hf–Rh": 2.57}, "neighbours": {"Hf1, Hf4 and Hf6": "2 Co at 2.48 to 2.53 Å, 2 Rh at 2.60 to 2.61 Å and 6 As at 2.83 to 3.14 Å", "Hf2": "1 Co at 2.53 Å, 3 Rh (2 at 2.58 and 1 at 2.59 Å) and 6 As at 2.90 to 3.07 Å", "Hf3 and Hf8": "3 Co at 2.54 to 2.56 Å, 1 Rh at 2.62 to 2.64 Å and 6 As at 2.87 to 2.95 Å", "Hf5": "3 Co (1 at 2.49 and 2 at 2.53 Å), 1 Rh at 2.61 Å and 6 As at 2.85 to 3.02 Å", "Hf7": "4 Rh (3 at 2.57 and 1 at 2.60 Å) and 6 As at 3.00 to 3.05 Å", "Co1, Co2, Co3 and Co4": "4 As at 2.47 to 2.56 Å and 4 Hf at 2.48 to 2.56 Å [CoAs₄ tetrahedron]", "Rh1, Rh2, Rh3 and Rh4": "4 Hf at 2.57 to 2.64 Å and 4 As at 2.59 to 2.64 Å [RhAs₄ tetrahedron]", "As1": "4 Co (1 at 2.51, 2 at 2.53 and 1 at 2.56 Å) and 6 Hf (1 at 2.89, 1 at 2.90 and 4 at 2.91 Å)", "As2, As5 and As8": "2 Co at 2.51 to 2.53 Å, 2 Rh at 2.60 to 2.63 Å and 6 Hf at 2.83 to 3.14 Å", "As3, As4 and As6": "1 Co at 2.47 to 2.50 Å, 3 Rh at 2.59 to 2.64 Å and 6 Hf at 2.90 to 3.10 Å", "As7": "3 Co at 2.54 Å, 1 Rh at 2.59 Å and 6 Hf at 2.87 to 3.02 Å"}, "lowest_mixture_of_other_formulas": [{"formula": "HfCoAs", "space_group": "F-43m", "share_of_atoms": 0.5, "formation_energy_eV_per_atom": -0.818, "structure_is_from": "Alexandria"}, {"formula": "HfRhAs", "space_group": "F-43m", "share_of_atoms": 0.5, "formation_energy_eV_per_atom": -1.073, "structure_is_from": "Alexandria"}], "energy_above_that_mixture_meV_per_atom": 16}, "notes_on_the_results": {"notes": ["Through its 6 As, each Hf shares faces with 0 to 3 Co and 1 to 4 Rh, edges with 12 Hf, and corners with 6 Hf (Hf–As–Hf 176 to 180°), 4 to 10 Co and 2 to 8 Rh. Through its 4 As, each Co shares faces with 4 Hf, and corners with 12 Hf, 3 to 8 Co (Co–As–Co 109 to 112°) and 4 to 9 Rh. Through its 4 As, each Rh shares faces with 4 Hf, and corners with 12 Hf, 4 to 9 Co and 3 to 8 Rh (Rh–As–Rh 106 to 109°).", "The formation energy is relative to hcp Hf, ferromagnetic fcc Co (lower in r²SCAN than its usual form), fcc Rh and black As (not its usual form).", "No moments survive from a start with parallel spins.", "The band gap is indirect, from Γ to the zone-boundary point k = (0.5, 0.5, −0.5). The least direct gap lies at Γ. Here k is in the reciprocal axes of the conventional cell.", "At its size, the gap in r²SCAN is typically 20 to 40% too narrow, by our tests, and can be under half the real one."]}, "run_times": {"relaxation_and_ground_state": ["The learned potential PET-OMat, first guess at the structure, which DFT may not use (24 atoms): 16 s on 4 vCPUs (Intel Xeon).", "r²SCAN single point, 2 runs (24 atoms): 62 s (18 k-points) and 1.8 min (24 k-points, spin-polarised) on 4 vCPUs (Intel Xeon).", "r²SCAN single point (24 atoms, 100 k-points): 77 s on 16 vCPUs (Intel Xeon).", "r²SCAN relaxation (24 atoms, 24 k-points, 4 steps): 40 s on 16 vCPUs (Intel Xeon).", "r²SCAN single point with band energies, 2 runs (24 atoms, 24 k-points): 32 s (bands at 21 k-points) and 69 s (bands at 69 k-points) on 16 vCPUs (Intel Xeon).", "r²SCAN+SOC single point with band energies (24 atoms, 18 k-points, bands at 11 k-points): 1.7 min on 16 vCPUs (Intel Xeon).", "Together these used 98 vCPU-minutes."]}}